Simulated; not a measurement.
{"formula": "CdInPSe", "space_group": "R3m", "property": "surface energy and band edges", "of": {"face": "(1 1 -2 0)", "termination": "CdInPSe, with CdInPSe at 2.11 Å beneath it as cut"}, "method": {"name": "r²SCAN+rVV10 on a slab, with HSE06 for the band edges that are marked so", "program": "dft", "known_error": "In our tests on ten faces, ionisation energies were on average 0.4 eV off in HSE06 and 0.8 in r²SCAN, and up to 1.1 and 1.7 too low (MgO), and seven faces' affinities 0.3 and 0.4 eV off on average, and up to 0.9 and 1.2; the surface energy is untested."}, "notes": ["The cut breaks 3.9 Cd–Se (2.65 Å) and 3.9 In–P (2.55 Å) bonds per nm², for the two new faces together.", "The slab is bare and stoichiometric. A learned potential (PET-OMat) chose its cut and starting positions, from which r²SCAN+rVV10 relaxed it, with its middle held. A reconstruction may have been missed."], "caution": "The crystal's structure or ground state is in some doubt; see the notes after the results.", "structure": {"cell": {"a": 4.211, "c": 20.953}, "sites": [["Cd", "3a", 0, 0, 0], ["In", "3a", 0, 0, 0.4903], ["P", "3a", 0, 0, 0.1207], ["Se", "3a", 0, 0, 0.6165]], "relaxed_in": "r²SCAN+rVV10", "starting_structure": "a calculated one, made by putting other elements into a structure from the Materials Project or the Crystallography Open Database and relaxing it with the learned potential PET-OMat", "slab": {"atoms": 40, "thickness_A": 21.1, "surface_cell": {"a": 7.29, "b": 7.4, "gamma": 70.8}}}, "values": {"surface_energy_J_per_m2": 0.65, "ionisation_energy_eV": 5.65, "electron_affinity_eV": 4.69, "ionisation_energy_hse06_eV": 5.87, "electron_affinity_hse06_eV": 4.51, "gap_at_face_eV": 0.96, "tensile_surface_stress_averaged_over_directions_N_per_m": 0.5, "outer_atoms_move_out_from_slab_middle_A": {"In": -0.54, "Se": 0.27, "Cd": -0.39, "P": 0.2}}, "ground_state": {"method": "r²SCAN+rVV10", "program": "dft", "energy_above_hull_meV_per_atom": 18, "magnetic_order": "none"}, "notes_on_the_results": {"notes": ["The remaining notes are on the crystal's structure and ground state.", "At its size, the gap in r²SCAN+rVV10 is typically 20 to 40% too narrow, by our tests, and can be under half the real one."]}, "run_times": {"this_property": ["The learned potential PET-OMat, first guess at the structure, which DFT may not use (4 atoms): 7 s on 4 vCPUs (AMD EPYC).", "The learned potential PET-OMat, screening and relaxations of candidate slabs, 3 runs (at most 128 atoms): from 29 s (1 face) to 2.7 min (12 faces) on 16 vCPUs (AMD EPYC), summing to 4.2 min.", "r²SCAN+rVV10 relaxation in a fixed cell, 7 runs (cell with vacuum): from 28 s (16 atoms, 18 k-points, 5 steps) to 82 s (24 atoms, 45 k-points, 4 steps) on 16 vCPUs (AMD EPYC), summing to 6.2 min.", "r²SCAN+rVV10 single point, 14 runs: from 20 s (28 atoms, 9 k-points, cell with vacuum) to 4.6 min (48 atoms, 56 k-points, cell with vacuum) on 16 vCPUs (AMD EPYC), summing to 17 min.", "r²SCAN+rVV10 single point, 6 runs: from 12 s (4 atoms, 256 k-points) to 90 s (4 atoms, 1,976 k-points) on 4 vCPUs (AMD EPYC), summing to 3.3 min.", "r²SCAN+rVV10 single point with band energies, 2 runs (40 atoms, cell with vacuum): 85 s (21 k-points, bands at 21 k-points) and 94 s (16 k-points, bands at 20 k-points) on 16 vCPUs (AMD EPYC).", "r²SCAN+rVV10 single point with band energies (4 atoms, 196 k-points, bands at 1 k-point): 8 s on 4 vCPUs (AMD EPYC).", "HSE06 single point with band energies (4 atoms, 196 k-points, bands at 1 k-point): 30 s on 16 vCPUs (AMD EPYC).", "HSE06 single point, 3 runs (cell with vacuum): from 8.9 min (16 atoms, 15 k-points) to 13 min (28 atoms, 8 k-points) on 16 vCPUs (AMD EPYC), summing to 33 min.", "Together these used 17 vCPU-hours.", "These runs were for 4 cuts of its faces together."]}}